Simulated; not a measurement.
{"formula": "BaPtGa3", "space_group": "Cmcm", "property": "plasma frequency and Fermi velocity", "method": {"name": "r²SCAN", "program": "The DFT code and BoltzTraP2 26.3.1", "known_error": "In our tests on 28 metals, its plasma frequencies missed the measured ones by 13% in the median and were mostly too high, most of all in the magnets Fe and FeSn, at 1.7 and 2.6 times the measured."}, "notes": ["BoltzTraP2 interpolated the bands from 414 irreducible k-points. The sums over the Fermi surface are at 300 K, without spin–orbit coupling. The plasma frequency is Drude's, unscreened. All electrons are taken to have one mean free path λ, which isn't calculated. Correlations that make electrons heavier are left out."], "values": {"plasma_frequency_eV": 3.78, "rms_fermi_velocity_1e5_m_per_s": 5.85, "resistivity_times_mean_free_path_1e-16_ohm_m2": 21.7, "lowest_plasma_frequency_eV": 3.27, "highest_plasma_frequency_eV": 4.03, "resistivity_times_mean_free_path_along_best_axis_1e-16_ohm_m2": 18.9, "resistivity_times_mean_free_path_along_worst_axis_1e-16_ohm_m2": 29.7}, "structure": {"cell": {"a": 6.499, "b": 10.626, "c": 6.272}, "sites": [["Ba", "4c", 0, 0.2561, 0.25], ["Pt", "4c", 0, 0.6112, 0.25], ["Ga", "4c", 0, 0.8534, 0.25], ["Ga", "8e", 0.2432, 0, 0]], "relaxed_in": "r²SCAN", "starting_structure": "a calculated one, made by putting other elements into a structure from the Materials Project or the Crystallography Open Database and relaxing it with the learned potential PET-OMat"}, "ground_state": {"method": "r²SCAN", "program": "dft", "energy_above_hull_meV_per_atom": 0, "magnetic_order": "none"}, "notes_on_the_results": {"notes": ["The plasma frequency is 4.03 eV along c, 4.00 along a and 3.27 along b, with a root mean square of 3.78. On their own k-mesh, these sums have 0.35 states per eV and atom at the Fermi level.", "The resistivity times λ is 18.9 × 10⁻¹⁶ Ω m² along c, 19.4 along a and 29.7 along b, with a harmonic mean of 21.7."]}, "run_times": {"this_property": ["r²SCAN single point with band energies, 5 runs (10 atoms, 192 k-points): from 9 s (bands at 72 k-points) to 20 s (bands at 414 k-points) on 16 vCPUs (AMD EPYC), summing to 75 s.", "BoltzTraP2, band interpolation and Boltzmann transport, 3 runs (10 atoms, 6 bands): from 4 s (72 irreducible k-points) to 5 s (414 irreducible k-points) on 4 vCPUs (AMD EPYC), summing to 14 s.", "Together these used 21 vCPU-minutes."]}}